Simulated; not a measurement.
{"material": "amorphous Co₇₄B₂₀P₆", "nominal_atomic_percent": {"B": 20.0, "Co": 74.0, "P": 6.0}, "how_its_cells_were_made": "The learned potential PET-OMat-S 1.0 cooled 4 melts of about 100 atoms (starting temperature 2300 to 2500 K) at 64 to 69 K/ps, with its pressure corrected to DFT's, to 45% of their starting temperature, and then to 300 K in a few ps. VASP, in r²SCAN at one k-point, with collinear spin from a ferromagnetic start, then relaxed each glass's atoms and volume at 0 K. So fast a quench leaves more disorder than a real glass has, and the composition may really crystallise or unmix.", "cell": "Number 1 of 4. One cell's values scatter about the glass's.", "atoms_in_the_cell": {"B": 20, "Co": 74, "P": 6}, "structure": {"method": "A learned potential's quench, relaxed in r²SCAN by VASP.", "cubic_cell_side_angstrom": 9.907, "positions_angstrom": {"B": [[6.5, 8.04, 6.16], [6.6, 1.8, 5.19], [9.16, 9.67, 3.76], [7.24, 5.38, 9.28], [4.42, 2.89, 2.78], [8.52, 7.98, 8.53], [6.73, 0.85, 6.89], [9.81, 2.69, 1.21], [4.62, 7.15, 3.44], [9.01, 2.84, 8.11], [8.65, 5.55, 0.51], [7.84, 5.45, 6.43], [1.81, 3.86, 7.09], [7.22, 5.18, 3.42], [3.58, 4.62, 4.7], [5.93, 8.17, 1.11], [4.07, 5.8, 9.64], [0.77, 0.3, 8.27], [1.04, 6.5, 2.14], [5.86, 4.81, 6.55]], "Co": [[2.18, 2.6, 0.87], [1.35, 9.71, 3.52], [9.7, 0.72, 1.86], [5.09, 5.09, 3.34], [9.73, 1.57, 9.46], [3.85, 4.2, 6.63], [5.39, 4.56, 8.77], [1.78, 5.23, 5.42], [2.65, 7.54, 9.27], [6.6, 6.28, 5.08], [8.81, 6.21, 2.39], [6.16, 0.02, 0.31], [0.17, 9.08, 5.61], [2.99, 4.17, 8.89], [7.41, 9.35, 2.42], [5.7, 8.5, 4.46], [4.24, 6.42, 5.36], [0.43, 4.6, 1.33], [4.6, 1.53, 1.38], [0.77, 3.8, 9.05], [6.83, 8.92, 7.99], [2.41, 5.65, 0.86], [2.31, 8.09, 1.93], [3.41, 1.24, 3.63], [8.62, 3.75, 2.73], [8.84, 0.11, 7.5], [7.27, 1.67, 8.7], [5.87, 0.96, 3.45], [9.77, 3.35, 4.89], [8.99, 5.65, 4.81], [8.36, 7.56, 6.53], [6.49, 6.46, 7.64], [4.47, 6.73, 1.45], [2.66, 9.79, 7.96], [1.52, 5.81, 7.96], [8.25, 2.14, 6.36], [8.26, 1.64, 3.78], [8.63, 9.45, 0.01], [4.33, 4.13, 1.13], [7.69, 1.64, 1.32], [6.7, 5.1, 1.29], [0.33, 7.01, 0.27], [6.54, 7.06, 2.68], [8.37, 3.65, 0.05], [0.9, 7.31, 4.05], [6.39, 3.13, 2.71], [7.54, 9.76, 5.31], [7.46, 4.08, 7.72], [0.79, 1.98, 7.13], [3.28, 8.53, 4.36], [3.81, 9.47, 0.12], [7.15, 3.87, 5.07], [9.7, 8.37, 2.12], [5.03, 0.43, 8.09], [4.61, 8.4, 6.81], [9.71, 4.36, 6.88], [4.67, 9.09, 2.38], [1.23, 9.46, 0.18], [4.34, 2.33, 9.1], [4.79, 2.96, 4.7], [2.74, 3.87, 3.03], [8.94, 6.01, 8.41], [5.08, 7.71, 9.2], [2.44, 0.32, 5.71], [3.96, 6.25, 7.67], [2.4, 7.74, 6.46], [8.3, 7.84, 4.12], [4.92, 0.59, 5.61], [2.88, 6.19, 3.29], [7.52, 7.28, 0.25], [5.74, 2.66, 6.92], [0.55, 8.2, 8.05], [2.32, 2.8, 5.28], [0.97, 2.34, 3.02]], "P": [[0.52, 1.28, 5.01], [0.71, 4.91, 3.46], [3.54, 1.9, 6.95], [6.16, 2.98, 0.34], [2.55, 0.5, 1.75], [0.43, 6.78, 6.26]]}}, "density": {"method": "The volume that VASP's r²SCAN gave after the learned potential's quench.", "known_error": "Against 31 measured amorphous metals it was 3% high on average, and its root-mean-square error in a change was 9%.", "g_per_cm3": 8.13}}